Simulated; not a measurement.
{"formula": "V3O3(PO4)", "space_group": "R3m", "property": "dielectric response", "method": {"name": "r²SCAN+U (U = 1 eV on V) finite displacements for the vibrations and the Born charges, by forces and Berry phases, and HSE06 perturbation theory for the electronic permittivity, at 0 K, in its magnetic order", "program": "dft", "known_error": "In our tests of this method on magnetic insulators in which HSE06 gave a value, most of them with a U, the electronic permittivity was typically 5% from the measured one (12 crystals, whose mean errors reached 10%), and the static one typically 7% (15, many measured at room temperature, whose mean errors reached 21%)."}, "notes": ["Perturbation theory here doesn't take r²SCAN with spin, so the electronic permittivity is HSE06's, on the same structure.", "The indices and the reflectance, at normal incidence, hold well below the gap and above the vibrations, and the polarisability is by Clausius and Mossotti's relation. A single permittivity is a mean over directions, and the single index and the reflectance follow from the mean electronic permittivity. The principal indices are listed lowest first, and the birefringence is their spread.", "Tensors have x along a and y in the plane of a and b, and a Born tensor is that of the atom at its site's listed position, with a row for each direction of the field. An element's sites are numbered in the structure's order.", "The listed frequencies are harmonic, at Γ and transverse, with each degenerate set given once, and a negative one is imaginary. Stability away from Γ wasn't calculated.", "The remaining notes are on the crystal's structure and ground state.", "In our tests on oxides, the gap in r²SCAN with a U missed measured ones by 0.5 eV on average, and was about as often too wide as too narrow.", "r²SCAN+U can choose the wrong magnetic order, or give one to a crystal that really has none."], "caution": "Some of these results are doubtful; see the notes after them.", "structure": {"cell": {"a": 8.012, "c": 6.942}, "sites": [["V", "9b", 0.1278, 0.8722, 0], ["P", "3a", 0, 0, 0.5945], ["O", "3a", 0, 0, 0.8233], ["O", "9b", 0.2098, 0.7902, 0.7733], ["O", "9b", 0.2278, 0.7722, 0.2019]], "relaxed_in": "r²SCAN+U (U = 1 eV on V)", "starting_structure": "a calculated one from the Open Quantum Materials Database"}, "values": {"static_permittivity": null, "electronic_permittivity": 3.97, "ionic_permittivity": null, "refractive_index": 1.99, "principal_refractive_indices": [1.954, 2.013, 2.013], "birefringence": 0.058, "reflectance_below_the_gap": 0.11, "electronic_polarisability_Å3_per_formula_unit": 15.3, "static_permittivity_tensor": null, "electronic_permittivity_tensor": [[4.05, 0, 0], [0, 4.05, 0], [0, 0, 3.82]], "born_charges_e": [{"site": "V", "mean": 3.38, "tensor": [[3.79, -0.49, -0.11], [-0.49, 3.23, 0.06], [-0.2, 0.11, 3.12]]}, {"site": "P", "mean": 4.41, "tensor": [[4.5, 0, 0], [0, 4.5, 0], [0, 0, 4.25]]}, {"site": "O1", "mean": -1.96, "tensor": [[-1.47, 0, 0], [0, -1.47, 0], [0, 0, -2.94]]}, {"site": "O2", "mean": -2.15, "tensor": [[-2.16, -0.23, 0.98], [-0.23, -2.42, -0.57], [0.88, -0.51, -1.86]]}, {"site": "O3", "mean": -2.05, "tensor": [[-2.72, 0.85, -0.88], [0.85, -1.74, 0.51], [-0.82, 0.47, -1.69]]}], "infrared_active_frequencies_cm-1": [123, 204, 248, 253, 324, 351, 368, 407, 420, 551, 583, 593, 620, 641, 905, 1044, 1090], "permittivity_that_each_adds": null, "other_optical_frequencies_cm-1": [-60, 246, 524], "highest_polar_longitudinal_frequency_cm-1": 1169}, "ground_state": {"method": "r²SCAN+U", "program": "dft", "energy_above_hull_meV_per_atom": 20, "magnetic_order": "ferromagnetic"}, "notes_on_the_results": {"notes": ["The static permittivity is too unsure to count as a result. A vibration at Γ is imaginary, at 60i cm⁻¹, so in r²SCAN+U the crystal would distort, unless zero-point motion or heat holds it. The ions' response holds only at a minimum. Moving the atoms along the vibration at 60i cm⁻¹ would lower the space group to R3. As calculated, the static permittivity would be 11.0 in the plane of a and b and 7.42 along c, with a mean of 9.78.", "The lowest optical vibration's kinetic energy is 78% O and 22% V, and the highest one's 63% O and 37% P.", "By site, the lowest vibration's kinetic energy is 68% O3, 22% V and 10% O2.", "Where the gap without exact exchange is narrow or closed, as it is here, HSE06's electronic permittivity can be far off.", "For comparison, the crystal was relaxed again and calculated wholly in PBEsol, with a U of 2.4 eV on V. Its volume there is 0.4% smaller. Its gap on the k-mesh is then 1.30 eV. That gives a mean electronic permittivity of 5.24 and no firm static one, with the lowest vibration at 62i cm⁻¹. That relaxation, and any run in PBEsol with phonons or Berry phases, count in this record's times, but not in its values."]}, "run_times": {"this_property": ["r²SCAN+U finite-difference Γ-point phonons with their ground state (11 atoms, 176 k-points, spin-polarised): 2.4 min on 16 vCPUs (AMD EPYC).", "r²SCAN+U single point with Berry-phase polarisation (11 atoms, 7×7×7 k-mesh, spin-polarised): 22 s on 4 vCPUs (AMD EPYC).", "r²SCAN+U single point with Berry-phase polarisation, 16 runs (11 atoms, 7×7×7 k-mesh, spin-polarised): 11 to 33 s each on 16 vCPUs (AMD EPYC), summing to 5.1 min.", "HSE06 single point (11 atoms, 80 k-points, spin-polarised): 90 s on 16 vCPUs (AMD EPYC).", "HSE06 DFPT permittivity and Born charges with their ground state (11 atoms, 80 k-points, further k-points of its own for the field's response, spin-polarised): 2.1 min on 32 vCPUs (AMD EPYC).", "PBEsol+U single point, 5 runs (11 atoms, spin-polarised): from 7 s (54 k-points, light settings) to 28 s (100 k-points) on 4 vCPUs, summing to 65 s.", "PBEsol+U search for the lowest filling of the orbitals, 2 runs (11 atoms, 3×3×3 k-mesh, spin-polarised, light settings): 3 to 4 s each on 4 vCPUs (Intel Xeon 6975P-C).", "PBEsol+U relaxation (11 atoms, 100 k-points, spin-polarised, 5 steps): 15 s on 4 vCPUs (Intel Xeon 6975P-C).", "PBEsol+U single point with band energies, 3 runs (11 atoms, 7×7×7 k-mesh, spin-polarised): from 6 s (bands at 4 k-points) to 9 s (bands at 6 k-points) on 16 vCPUs, summing to 23 s.", "PBEsol+U single point with band energies (11 atoms, 7×7×7 k-mesh, bands at 37 k-points, spin-polarised): 13 s on 4 vCPUs (Intel Xeon 6975P-C).", "PBEsol+U DFPT Γ-point phonons, permittivity and Born charges with their ground state (11 atoms, 176 k-points, further k-points of its own for the field's response, spin-polarised): 55 s on 16 vCPUs (AMD EPYC).", "Together these used 4.0 vCPU-hours."]}}